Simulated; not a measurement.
{"formula": "PdSn5As4", "space_group": "I4/mmm", "property": "electric field gradients and quadrupole couplings", "method": {"name": "r²SCAN", "program": "dft", "known_error": "In our tests on 74 crystals, 83 quadrupole couplings of various elements lay typically 10% from the measured ones, and within 25% four times in five, though small ones can be far off."}, "notes": ["Spin–orbit coupling is left out, which can move the gradients at and beside Sn. In our tests it moved some heavy elements' by next to nothing, and Bi's in Bi₂Se₃ by over half."], "caution": "Some of these results are doubtful; see the notes after them.", "values": {"sites": null}, "structure": {"cell": {"a": 4.009, "c": 28.626}, "sites": [["Pd", "2a", 0, 0, 0], ["Sn", "2b", 0, 0, 0.5], ["Sn", "4e", 0, 0, 0.0953], ["Sn", "4e", 0, 0, 0.2991], ["As", "4e", 0, 0, 0.1985], ["As", "4e", 0, 0, 0.3966]], "relaxed_in": "r²SCAN", "starting_structure": "a calculated one from the Alexandria database"}, "ground_state": {"method": "r²SCAN", "program": "dft", "energy_above_hull_meV_per_atom": 90, "magnetic_order": "none"}, "notes_on_the_results": {"notes": ["The gradients are for atoms at rest. Vzz is the tensor's principal value of largest size, in 10²¹ V/m², and η its asymmetry. C_Q is the size of eQVzz/h, for ⁷⁵As, which has spin 3/2 and Q = +311 mb (Stone, IAEA, INDC(NDS)-0833, 2021). A site's number counts its element's sites in the structure's order. None is given as a value, since a gradient at As didn't settle.", "The gradient at As1 didn't settle, since its Vzz of about +0.64 changes by 0.19 on a coarser mesh of k-points.", "At As2, Vzz = −1.40 along c (towards a neighbouring Sn) and η = 0, so ⁷⁵As has C_Q = 10.5 MHz and its NQR line at 5.26 MHz. A coarser mesh of k-points changes it by 23%.", "By Löwdin's projections, As2's p orbital along the axis of Vzz holds 1.20 electrons, and the two across it 1.19 each on average. These counts move charge from anions to cations, so they compare only between sites with like neighbours, and to about 0.03 electron. In our tests an imbalance of under 0.2 electron followed the gradient poorly.", "Vzz at other sites: Pd −3.78, Sn1 +13.6, Sn2 −6.04, Sn3 −1.58. Vzz at Pd is unsure, since it's what is left of large parts that cancel, on which our codes have disagreed.", "At another element's site that isn't called unsure, a coarser mesh of k-points may change the gradient by up to a quarter, or by 0.04 × 10²¹ V/m² where it is small."]}, "run_times": {"this_property": ["r²SCAN single point with electric field gradients, 2 runs (10 atoms): 13 s (1,600 k-points) and 14 s (1,024 k-points) on 16 vCPUs (AMD EPYC).", "r²SCAN single point (10 atoms, 400 k-points): 33 s on 4 vCPUs (Intel Xeon).", "Together these used 9.4 vCPU-minutes."]}}